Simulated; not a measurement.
{"formula": "Ti3Ni4Bi2Sb2", "space_group": "I-42m", "property": "Mössbauer parameters", "of": {"nucleus": "121Sb"}, "method": {"name": "r²SCAN", "program": "dft", "known_error": "In our tests its isomer shifts missed 16 measured ones by 0.5 mm/s on average, and its quadrupole couplings missed 83 measured ones of various elements, three of them Sb's, by 10% in the median."}, "notes": ["The parameters are for atoms at rest. Velocities are for the γ ray of 37.13 keV. The coupling is eQVzz, for the ground level's tabulated quadrupole moment Q of −543 mb (Stone, IAEA, INDC(NDS)-0833, 2021).", "The isomer shift is against InSb, from the density at the nucleus by a straight line that is fitted to the measured shifts of 16 sites. In our tests that line put InSb itself at +0.47 mm/s, and not at zero. How well it ranks similar crystals hasn't been tested.", "Spin–orbit coupling is left out, which can move the gradients at and beside Bi and Sb. In our tests it moved some heavy elements' by next to nothing, and Bi's in Bi₂Se₃ by over half."], "caution": "The crystal's structure or ground state is in some doubt; see the notes after the results.", "structure": {"cell": {"a": 5.929, "c": 11.845}, "sites": [["Ti", "2a", 0, 0, 0], ["Ti", "4d", 0, 0.5, 0.25], ["Ni", "8i", 0.2351, 0.2351, 0.134], ["Bi", "4c", 0, 0.5, 0], ["Sb", "4e", 0, 0, 0.2635]], "relaxed_in": "r²SCAN", "starting_structure": "a calculated one from the Open Quantum Materials Database"}, "values": {"sites": {"Sb": {"isomer_shift_mm_per_s": 2.37, "quadrupole_coupling_mm_per_s": 2.58, "Vzz_1e21_V_per_m2": -5.88, "asymmetry": 0.69, "Vzz_axis": "at right angles to c"}}}, "ground_state": {"method": "r²SCAN", "program": "dft", "energy_above_hull_meV_per_atom": 0, "magnetic_order": "none"}, "notes_on_the_results": {"notes": ["By Löwdin's projections, Sb's valence shell holds 1.60 s and 3.84 p electrons, of which the p orbital along the axis of Vzz holds 1.32 electrons, and the two across it 1.26 each on average. These counts move charge from anions to cations, so they compare only between sites with like neighbours, and to about 0.03 electron. In our tests an imbalance of under 0.2 electron followed the gradient poorly. In a few test crystals an s electron was worth about −19 mm/s of shift, and a p electron +1.", "The remaining notes are on the crystal's structure and ground state.", "Without spin–orbit coupling, a narrow gap in r²SCAN of a compound of Sb, Te, Hg or Tl can be too wide as well as too narrow."]}, "run_times": {"this_property": ["r²SCAN single point with electric field gradients (11 atoms, 200 k-points): 26 s on 4 vCPUs (AMD EPYC).", "r²SCAN single point (11 atoms, 200 k-points): 38 s on 4 vCPUs (AMD EPYC).", "Together these used 4.3 vCPU-minutes."]}}